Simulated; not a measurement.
{"series": "Capture at the levels of Y_Zr–v_O in Hf₀.₅Zr₀.₅O₂ in hafnia's polar orthorhombic form, with Hf and Zr in alternate (001) planes", "what_changes": "the charge", "about": "These values are gathered from the members' own records, and the series may have further members that aren't given here. A pair of members is compared in the methods that have both. The methods disagree on it if two put it in opposite orders, each by more than any stated margin, and it's otherwise too close to tell if one is within that margin. Signs are counted likewise. A percentage is null where the mean size is within the margin. Agreement between methods doesn't show that they're right.", "quantities": [{"quantity": "the level above the valence band, in eV", "methods_and_checks": ["DFT, in supercells of 120 to 224 sites, with the screened hybrid HSE06, r²SCAN with 1/ε∞ of exact exchange (DD-r²SCAN), the middle-range hybrid HISS and plain r²SCAN. Each has its own band edges and its own curves, along the line between the two charges' minima. A small v is a vacancy. HSE06's levels passed their lab check, missing 55 measured ones, mostly in Si, Ge and GaN, by 0.13 eV on average (10% of the gap), while HISS's and r²SCAN's failed it. HSE06's differences within a host missed by 0.14 eV, nearly their own mean size, its only three in oxides were about 0.4 eV too shallow, and no gate oxide or silicon nitride was checked."], "members": [{"member": "(+2/+1)", "note": "It lies on site 1 of O's 4 kinds (1 Hf and 2 Zr at a mean 2.11 Å in the crystal). Its own record has further notes. It's outside the gap in r²SCAN.", "HSE06": 0.44, "DD-r²SCAN": 0.79, "HISS": 0.87, "r²SCAN": -0.15}, {"member": "(+1/0)", "note": "It lies on site 1 of O's 4 kinds (1 Hf and 2 Zr at a mean 2.11 Å in the crystal).", "HSE06": 3.89, "DD-r²SCAN": 4.21, "HISS": 4.52, "r²SCAN": 3.06}, {"member": "(0/-1)", "note": "It lies on site 1 of O's 4 kinds (1 Hf and 2 Zr at a mean 2.11 Å in the crystal). Its own record has further notes.", "HSE06": 4.44, "DD-r²SCAN": 4.87, "HISS": 5.12, "r²SCAN": 3.67}, {"member": "(-1/-2)", "note": "It lies on site 1 of O's 4 kinds (1 Hf and 2 Zr at a mean 2.11 Å in the crystal). -2 is never the stable charge. Its own record has further notes.", "HSE06": 5.32, "DD-r²SCAN": 5.72, "HISS": 6.06, "r²SCAN": 4.46}, {"member": "(-2/-3)", "note": "It lies on site 1 of O's 4 kinds (1 Hf and 2 Zr at a mean 2.11 Å in the crystal). -2 is never the stable charge. Its own record has further notes.", "HSE06": 5.24, "DD-r²SCAN": 5.7, "HISS": 6.03, "r²SCAN": 4.43}], "agreement": {"margin": 0.03, "all methods": {"on_each_member's_sign": {"agree": 4}, "on_each_pair's_order": {"agree": 9, "disagree": 0}}, "DD-r²SCAN against HSE06": {"on_each_member's_sign": {"agree": 5, "disagree": 0}, "on_each_pair's_order": {"agree": 9, "disagree": 0}, "mean_difference": 0.392, "mean_absolute_difference_as_percent_of_the_mean_size": 10.1, "mean_absolute_difference_in_changes_between_members_as_percent_of_their_mean_size": 3.2}, "HISS against HSE06": {"on_each_member's_sign": {"agree": 5, "disagree": 0}, "on_each_pair's_order": {"agree": 9, "disagree": 0}, "mean_difference": 0.654, "mean_absolute_difference_as_percent_of_the_mean_size": 16.9, "mean_absolute_difference_in_changes_between_members_as_percent_of_their_mean_size": 7.5}, "r²SCAN against HSE06": {"on_each_member's_sign": {"agree": 4}, "on_each_pair's_order": {"agree": 9, "disagree": 0}, "mean_difference": -0.772, "mean_absolute_difference_as_percent_of_the_mean_size": 20.0, "mean_absolute_difference_in_changes_between_members_as_percent_of_their_mean_size": 5.4}}}, {"quantity": "the mean of the two charges' relaxation energies, in eV", "methods_and_checks": ["DFT, in supercells of 120 to 224 sites, with the screened hybrid HSE06, r²SCAN with 1/ε∞ of exact exchange (DD-r²SCAN), the middle-range hybrid HISS and plain r²SCAN. Each has its own band edges and its own curves, along the line between the two charges' minima. A small v is a vacancy. These missed their lab check: 20 in HSE06, mostly in GaN, were too large by 0.17 eV on average (53% of their mean), as an offset and not a factor, though changes within a host were good to 28%."], "members": [{"member": "(+2/+1)", "note": "It lies on site 1 of O's 4 kinds (1 Hf and 2 Zr at a mean 2.11 Å in the crystal). Its own record has further notes. HSE06's, DD-r²SCAN's, HISS's and r²SCAN's rest on an extended curve.", "HSE06": 1.26, "DD-r²SCAN": 1.29, "HISS": 1.41}, {"member": "(+1/0)", "note": "It lies on site 1 of O's 4 kinds (1 Hf and 2 Zr at a mean 2.11 Å in the crystal).", "HSE06": 1.17, "DD-r²SCAN": 1.21, "HISS": 1.26, "r²SCAN": 1.1}, {"member": "(0/-1)", "note": "It lies on site 1 of O's 4 kinds (1 Hf and 2 Zr at a mean 2.11 Å in the crystal). Its own record has further notes.", "HSE06": 0.89, "DD-r²SCAN": 0.91, "HISS": 0.96, "r²SCAN": 0.8}, {"member": "(-1/-2)", "note": "It lies on site 1 of O's 4 kinds (1 Hf and 2 Zr at a mean 2.11 Å in the crystal). -2 is never the stable charge. Its own record has further notes. HSE06's and r²SCAN's rest on an extended curve.", "HSE06": 0.82, "DD-r²SCAN": 0.86, "HISS": 0.9, "r²SCAN": 0.74}, {"member": "(-2/-3)", "note": "It lies on site 1 of O's 4 kinds (1 Hf and 2 Zr at a mean 2.11 Å in the crystal). -2 is never the stable charge. Its own record has further notes.", "HSE06": 0.84, "DD-r²SCAN": 0.87, "HISS": 0.93, "r²SCAN": 0.74}]}, {"quantity": "the classical barrier to capturing an electron, in eV, where the level is in the gap and the curves give one under 2.5", "methods_and_checks": ["DFT, in supercells of 120 to 224 sites, with the screened hybrid HSE06, r²SCAN with 1/ε∞ of exact exchange (DD-r²SCAN), the middle-range hybrid HISS and plain r²SCAN. Each has its own band edges and its own curves, along the line between the two charges' minima. A small v is a vacancy. These missed their lab check: half of 16 in HSE06 were 0.12 to 2.3 eV where the measured activation energy is under 0.09, so a high one doesn't show that the real capture is slow."], "members": [{"member": "(+2/+1)", "note": "It lies on site 1 of O's 4 kinds (1 Hf and 2 Zr at a mean 2.11 Å in the crystal). Its own record has further notes."}, {"member": "(+1/0)", "note": "It lies on site 1 of O's 4 kinds (1 Hf and 2 Zr at a mean 2.11 Å in the crystal). HSE06's and r²SCAN's rest on an extended curve.", "HSE06": 0.07, "r²SCAN": 0.02}, {"member": "(0/-1)", "note": "It lies on site 1 of O's 4 kinds (1 Hf and 2 Zr at a mean 2.11 Å in the crystal). Its own record has further notes.", "HSE06": 0.03, "HISS": 0.06, "r²SCAN": 0.0}, {"member": "(-1/-2)", "note": "It lies on site 1 of O's 4 kinds (1 Hf and 2 Zr at a mean 2.11 Å in the crystal). -2 is never the stable charge. Its own record has further notes. r²SCAN's rests on an extended curve.", "HSE06": 0.08, "DD-r²SCAN": 0.01, "HISS": 0.06}, {"member": "(-2/-3)", "note": "It lies on site 1 of O's 4 kinds (1 Hf and 2 Zr at a mean 2.11 Å in the crystal). -2 is never the stable charge. Its own record has further notes.", "HSE06": 0.06, "DD-r²SCAN": 0.01, "HISS": 0.06}]}, {"quantity": "the classical barrier to capturing a hole, in eV, where the level is in the gap and the curves give one under 2.5", "methods_and_checks": ["DFT, in supercells of 120 to 224 sites, with the screened hybrid HSE06, r²SCAN with 1/ε∞ of exact exchange (DD-r²SCAN), the middle-range hybrid HISS and plain r²SCAN. Each has its own band edges and its own curves, along the line between the two charges' minima. A small v is a vacancy. These missed their lab check: half of 16 in HSE06 were 0.12 to 2.3 eV where the measured activation energy is under 0.09, so a high one doesn't show that the real capture is slow."], "members": [{"member": "(+2/+1)", "note": "It lies on site 1 of O's 4 kinds (1 Hf and 2 Zr at a mean 2.11 Å in the crystal). Its own record has further notes. DD-r²SCAN's and HISS's rest on an extended curve.", "DD-r²SCAN": 0.04, "HISS": 0.05}, {"member": "(+1/0)", "note": "It lies on site 1 of O's 4 kinds (1 Hf and 2 Zr at a mean 2.11 Å in the crystal)."}, {"member": "(0/-1)", "note": "It lies on site 1 of O's 4 kinds (1 Hf and 2 Zr at a mean 2.11 Å in the crystal). Its own record has further notes. HSE06's is over 2.5."}, {"member": "(-1/-2)", "note": "It lies on site 1 of O's 4 kinds (1 Hf and 2 Zr at a mean 2.11 Å in the crystal). -2 is never the stable charge. Its own record has further notes. HSE06's is over 2.5."}, {"member": "(-2/-3)", "note": "It lies on site 1 of O's 4 kinds (1 Hf and 2 Zr at a mean 2.11 Å in the crystal). -2 is never the stable charge. Its own record has further notes. HSE06's is over 2.5."}]}]}